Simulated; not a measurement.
{"fragment": "H2O", "formula": "H2O", "covered_by": "O*, 12 in the cell, or 11.8 a nm²", "face": "Ru(0001)", "about": "Part of a network of reactions for the thermal atomic layer deposition of Ru on itself. The slab was cut from the crystal at rev-vdW-DF2's lattice (a = 2.711, c = 4.276 Å), and is 6.4 Å thick, with its lowest 50% of atoms held. In rev-vdW-DF2's tests of this slab with Cl, CO and an adatom, a finer k-mesh than the energies' moved an energy of adsorption by up to 0.01 eV (0.5%), a wider cell (where the site was the same) by 0.01 eV (0.6%), and more held layers by 0.07 eV (3.3%), where the percentages are of those energies' mean size.", "method": "Plane-wave PAW DFT in our DFT code. rev-vdW-DF2 made the structures and vibrations, from starts that learned potentials proposed, and r²SCAN+rVV10, optB88-vdW and RPBE are single points on those structures. optB88-vdW is close kin to rev-vdW-DF2, so their agreement shows little. RPBE has no dispersion, so it binds large fragments too weakly, to the slab and to each other. A star marks what is adsorbed. Energies are electronic, with no zero-point energy unless they say so. PET-MAD ran with D3 dispersion. The slab is Ru64, with its lowest 32 atoms held, in a cell of 1.02 nm² by 22.5 Å, with a dipole correction. Its k-mesh is 2×2 shifted for structures and 3×3 shifted for energies, which are extrapolated from a Gaussian smearing of 0.2 eV. Each energy had a search for lower electronic states. rev-vdW-DF2's also tested for a magnet, and the other methods have spin only where it found one. In a bond or a structure the slab's atoms are marked (s) and the layer's (l), and z is from the slab's highest atom under the layer alone. Atoms count as bonded within 1.22 times the sum of their covalent radii plus 0.1 Å, and hollows of different stacking aren't told apart. Wavenumbers are with the slab held still, so by the reduced mass the stretch of a bond to one of its atoms is too low, by up to about half where that atom is much the lighter. The layer is held still too, so the stretch of a heavy atom's bond to one of its light atoms can be several times too low. The layer's copies are spectators, and whatever the equation names is added to them. Every structure has that same count, which stay whole on the slab but are arranged anew, and its energy is taken against the layer alone, as its own search arranged it, which needn't be the lowest way. What is added can squeeze the spectators into the rest of a small cell, which can cost more than on a wide face at this coverage. Only a metal atom that is added, bare or in a complex, may bond to spectators, and not if one of its ligands is their like. Any other bond to one counts as another species, and so as another step. Whether such a layer would form, or last at a process's temperature, isn't tested here.", "the_layer_alone_in_rev-vdW-DF2": {"copies_by_their_bonds": {"O to 3 Ru": 12}}, "known_errors": ["Against 9 binding energies of H, O and small molecules on Ru, Rh and Ir, derived from measurements, the mean absolute error was 0.33 eV (29% of the mean size) in rev-vdW-DF2, 0.49 (43%) in r²SCAN+rVV10, 0.33 (29%) in optB88-vdW and 0.29 (25%) in RPBE. In rev-vdW-DF2, all of them were too strong. RPBE's error is mostly that of NH₃ and two alkanes, which it binds too weakly or not at all. In rev-vdW-DF2, 7 differences between them of over 0.2 eV (0.61 on average) were 25% off, and 100% had the right sign. So rev-vdW-DF2 missed our pass mark (0.2 eV and 25%, with differences under 50% off and 85% right in sign). Trends between faces are barely tested. No measured case had a halogen, a precursor or a large ligand, or was on Mo or a compound.", "That check is of clean faces. Among spectators only two values were checked, water's binding among O on Ru and CO's barrier to burning among O on Rh (with 0.44 of a layer, against the measured 0.5), and the mean absolute error was 0.18 eV (20% of the mean size) in rev-vdW-DF2, 0.33 (37%) in r²SCAN+rVV10, 0.18 (21%) in optB88-vdW and 0.27 (30%) in RPBE. These are too few for a pass.", "A lower arrangement may exist. A fragment that is no step's reactant has seldom had such a start.", "Of 161 random states and tops on covered faces, a search twice as long from another seed found one lower by over 0.1 eV for 29 (18%), by 1.12 eV at most, and only a higher one for 25. It found one for 1 of the 2 that had none.", "In 14 random cases with no spin in the narrower cells, VASP's r²SCAN+rVV10 gave the saddles' heights over their two ends within 0.008 eV of this program's on average (1.0% of their mean size), and 0.04 eV at worst."], "search": "The learned potential PET-MAD relaxed 56 starts, and then 32 changes to the lowest. Another learned potential relaxed the lowest again. DFT relaxed 5 of the proposed structures.", "reaction": "H2O(g) → H2O*", "its_energy_eV": {"covered": {"rev-vdW-DF2": -0.89, "optB88-vdW": -1.02, "signs": "agree"}, "clean": {"rev-vdW-DF2": -0.61, "r²SCAN+rVV10": -0.74, "optB88-vdW": -0.61, "RPBE": -0.17}}, "rise_from_the_clean_face_eV": {"rev-vdW-DF2": -0.28, "optB88-vdW": -0.41, "signs": "agree"}, "in_rev-vdW-DF2": {"bonded": "O to 1 Ru", "bonded_on_the_clean_face": "O to 1 Ru", "bonds_to_the_slab_Å": {"O1–Ru(s)": [2.19]}, "own_bonds_Å": {"O1–H2": 0.98, "O1–H3": 0.98}, "bader_charge_e": 0.13, "bader_charges_e": {"O1": -1.08, "H2": 0.61, "H3": 0.61}, "work_function_eV": {"the_layer_alone": 6.48, "with_it": 6.08}, "wavenumbers_cm-1": "130 152 281 316 606 716 1560 3487 3571", "to_the_nearest_spectators_Å": ["H3–O(l) 2.20", "H2–O(l) 2.21", "O1–O(l) 3.04"], "structure_Å": "O1 0.00 0.00 2.04; H2 0.82 0.44 2.36; H3 0.02 -0.93 2.36; Ru(s) -0.08 0.05 -0.15; O(l) -0.08 -2.89 1.37; O(l) 2.47 1.53 1.37; O(l) 2.51 -1.45 1.12"}, "run_times": ["a search for a fragment's layers with the learned potential PET-MAD (82 atoms): 707 s on 16 vCPUs (AMD EPYC).", "anneals by molecular dynamics, and relaxations with a learned potential, and not DFT (76 atoms): 113 s on one shared H100.", "relaxations with a learned potential, and not DFT, 2 runs (76 to 79 atoms): 1 to 2 s each on one shared H100.", "rev-vdW-DF2 relaxation of a slab in our DFT code, 10 runs (76 to 79 atoms): 34 to 93 s each on 16 vCPUs (AMD EPYC).", "rev-vdW-DF2 single point on a slab in our DFT code, with a search for lower electronic states, 3 runs (76 to 79 atoms): 17 to 233 s each on 16 vCPUs (AMD EPYC).", "a search for a fragment's poses with the learned potential PET-MAD (67 atoms): 61 s on 16 vCPUs (AMD EPYC).", "a search for a fragment's poses among spectators with the learned potential PET-MAD (79 atoms): 110 s on 16 vCPUs (AMD EPYC).", "r²SCAN+rVV10 single point on a slab in our DFT code, with a search for lower electronic states, 2 runs (76 to 79 atoms): 111 to 132 s each on 16 vCPUs (AMD EPYC).", "optB88-vdW single point on a slab in our DFT code, with a search for lower electronic states, 2 runs (76 to 79 atoms): 40 to 44 s each on 16 vCPUs (AMD EPYC).", "RPBE single point on a slab in our DFT code, with a search for lower electronic states, 2 runs (76 to 79 atoms): 33 to 43 s each on 16 vCPUs (AMD EPYC).", "rev-vdW-DF2 force constants of an adsorbate by finite differences in our DFT code (79 atoms): 194 s on 16 vCPUs (AMD EPYC)."]}